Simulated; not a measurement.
{"material": "amorphous SiO₂/largely crystalline HfO₂ with an oxide layer of 50% Gd and 50% Ta", "family": "dipole layers between amorphous silica and largely crystalline hafnia", "design": {"dopant": "Gd", "codopant": "Ta", "share": 50}, "added_cations_1e14_per_cm2": {"Gd": 3.63, "Ta": 3.63}, "method": "Learned potentials made this structure. NEP89 quenched the two films, and PET-MAD relaxed them, and then, with every mass set to 25 u, melted the middle of the stack at 5000 K, held it at 3200 K for 4.5 ps, cooled it to 1400 K in 9 ps and then to 100 K, and relaxed it. r²SCAN in VASP at 420 eV (PAW, Γ point, dipole correction) then relaxed it for up to 12 steps, towards 0.12 eV/Å. Atoms tagged 0 stayed where the potentials put them, and those tagged 2 moved as one body. A threshold shift is the vacuum step of a blank, which is the same stack with a layer of HfO₂, less this stack's. The learned potential is poor for open 4f shells, so it melted Y in place of Gd, and only the DFT relaxation tells the two apart. There Gd is trivalent, with its 4f electrons held in the core, so their levels are left out of the gap. Our DFT code has no PAW file of Eu, Gd or Yb with 4f in the core, so VASP calculated these cells. The undoped ones are our DFT code's.", "check_against_measurements": {"summary": "This method missed its check against measured shifts twice. At first, against the stack with no layer, only three of La, Al, Y, Mg and Sc had the right sign, where four were asked. The blank was brought in after that, and Ti, Ta, Sr and three lanthanides were tried, the last with Y standing in for them in the melt. Differences between layers were then 0.32 V off (root mean square), where 0.25 was allowed and predicting no change gives 0.44. Against the blank, ten of the 11 shifts were too negative, and two of the three measured as positive weren't reproduced. The most negative shift was about twice the largest reported for it, and for the four new elements with negative measured shifts, differences were no better than predicting none. So the check supports a large change's direction, and not its size. Most measured doses are unknown, and two values are inferred from abstracts. The other elements, and the gap, thickness and energy, are unchecked.", "properties": {"threshold shift": {"bar": "missed, with differences between layers 0.32 V off, where 0.25 was allowed and predicting no change gives 0.44, and two of three measured positive shifts not reproduced", "least_change_taken_as_resolved": "0.75 V"}}}, "limits": "There is no silicon channel, gate metal or fixed charge, and the layer was put at the interface by hand. The potentials have no explicit long-range electrostatics. PET-MAD's energies favour large dipoles more than r²SCAN's do, so it probably exaggerates differences between layers. The slab's free faces can set its gap. The melt's height is fixed by an assumed volume for each oxide, which the added thickness mostly repeats.", "zero_of_the_shifts": "The blank only adds HfO₂ to HfO₂, which should shift nothing, yet its vacuum step lies 0.26 ± 0.05 V from that of the stack with no layer, for an unknown cause. So the zero of these shifts is unsure by about that much, and those from the blank were mostly more negative than the measured ones. This layer's mean shift is negative from the blank and positive from the stack with no layer, so the calculation doesn't show which way it moves a threshold.", "cells": 128, "threshold_shift_V": {"mean": -0.164, "standard_error": 0.07}, "added_thickness_angstrom": {"mean": 3.01, "standard_error": 0.023}, "slab_gap_r2SCAN_plus_HSE06_opening_eV": {"mean": 4.801, "standard_error": 0.033}, "energy_per_cation_from_crystalline_oxide_eV": {"mean": -0.075, "standard_error": 0.032}, "single_cells_shifts_V": [0.02, -0.83, -0.24, -1.55, -0.36, 1.02, -0.65, 0.33, 0.77, -0.83, -1.1, 0.45, 0.24, -1.11, 0.23, 1.24, -0.21, -1.28, 0.66, -0.14, -1.49, 0.48, -0.53, 0.47, 0.36, 0.29, -1.23, -0.91, 0.31, -1.59, -0.96, 0.28, -0.17, 0.79, -0.09, -0.82, -0.83, -0.16, -0.41, 0.02, -0.89, -0.3, 1.0, 0.39, 0.06, 0.65, 1.31, 0.76, 0.29, -0.4, -0.13, 0.24, 0.18, 1.46, 0.47, -0.11, -0.86, -0.29, -0.04, -0.4, -0.54, 0.38, -0.67, 0.15, 0.57, -1.08, -1.63, -0.12, -0.98, 0.95, 0.41, 0.39, -0.44, 0.22, -0.14, -0.76, -0.98, -0.23, -1.03, -0.84, -1.54, -0.23, -0.64, -1.23, 0.45, -2.14, -1.52, 1.14, -1.31, -0.73, 1.21, 0.89, 1.28, 1.23, 0.45, -0.76, -0.42, 0.78, 0.17, 0.36, -0.25, -1.58, -0.18, 0.09, -0.76, 1.0, -0.22, 0.14, -0.17, -1.54, -0.61, -1.27, 0.37, -0.93, 0.28, 0.17, 0.41, 0.13, 0.43, -0.64, -0.0, -1.21, 1.06, -1.23, -0.61, -0.51, 1.38, 0.25], "report": "Means over 128 cells, each ± its standard error. Learned potentials melted, quenched and relaxed them, and r²SCAN relaxed their middles further.\nThreshold shift from the blank: −0.16 ± 0.07 V. Single cells scatter by 0.79 V, with quartiles of −0.78, −0.14 and +0.38 V.\nThat is a dipole of −0.06 ± 0.03 D for each added cation, counted positive where the hafnia's side is positive.\nFrom the stack with no layer, the shift would be +0.10 ± 0.08 V. The check against measurements didn't settle which zero is better. Of its oxygens, 36% also bind Si and 51% Hf. Its depths have a standard deviation of 1.8 Å.\nTa: effective coordination number 4.9, with Ta–O bonds of 1.94 Å. Of its oxygens, 21% also bind Si and 57% Hf. Its depths have a standard deviation of 1.7 Å.\nAgainst the stack with no layer, Si–O–Si bridges change by −1.1 ± 0.2 a cell, and oxygens on just one Si by +2.3 ± 0.4. Against the blank, whose HfO₂ itself opens about two bridges, they change by +1.0 ± 0.2 and −1.8 ± 0.4.\nThickness added to the stack with no layer: +3.01 ± 0.02 Å. The melt was held 2.98 Å taller, by an assumed 41.1 Å³ for each added cation with its oxygen, so this thickness mostly repeats an input.\nGap of the whole slab: 4.80 ± 0.03 eV, against 5.09 in the blank. It is r²SCAN's mean of 3.77 eV, plus the 1.03 eV that HSE06 adds in 4 of the cells.\nIn r²SCAN the highest filled state lies 94% on O, with 30% in the two unmelted outer layers. In r²SCAN the lowest empty state lies 53% on Ta, 27% on Hf, 16% on O, with 21% in the two unmelted outer layers. A state's shares are of its weight inside VASP's PAW spheres, and another division would give other shares.\nEnergy to take in a cation from Gd₂O₃ (space group 206, relaxed in r²SCAN in VASP) and Ta₂O₅ (space group 15, relaxed in r²SCAN in VASP): −0.08 ± 0.03 eV. It includes what the fast quench leaves in the glass.\nThe learned potential is poor for open 4f shells, so it melted Y in place of Gd, and only the DFT relaxation tells the two apart. The undoped ones are our DFT code's.\nr²SCAN's root mean square force on the melted atoms was 0.27 eV/Å before it relaxed them. The largest force left in a cell has a median of 0.19 eV/Å, and is at most 1.21.", "run_times": ["melt and quench of 2 cells with the learned potential PET-MAD, 64 runs (168 atoms): 2,312 to 5,656 s each on 4 vCPUs (AMD EPYC, Intel Xeon).", "r²SCAN relaxation in VASP, 128 runs (168 atoms): 1,260 to 5,704 s each on 16 vCPUs (AMD EPYC, Intel Xeon).", "HSE06 single point in VASP, 4 runs (168 atoms): 2,047 to 4,325 s each on 16 vCPUs (AMD EPYC)."]}